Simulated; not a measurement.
{"formula": "Na2PaSe3", "space_group": "C2/m", "property": "altermagnetism and spin splitting", "method": {"name": "r²SCAN+rVV10", "program": "dft", "known_error": "Its classing of a given order agreed with a second analysis for all 137 antiferromagnets in our tests, so it is as sure as the calculated order and structure."}, "notes": ["The values leave out spin–orbit coupling.", "The remaining notes are on the crystal's structure and ground state.", "Few compounds of Pa have been made, so a missing competing phase is likelier than usual.", "A partly filled 5f shell has several states in r²SCAN, and a calculation can end in one that is up to 0.1 eV per atom above the lowest, with another gap and another ranking of the magnetic orders.", "The moments on protactinium are the spins alone, without the orbital moment, which opposes the spin and is usually as large or larger. The real moments on protactinium, and their order, may be quite different, or they may vanish.", "r²SCAN puts the filled 5f levels of protactinium too high and the empty ones too low, so the real gap may be much wider than r²SCAN's.", "With spin–orbit coupling a gap in r²SCAN+rVV10 is usually too narrow, so it needn't be nearer the real one than the gap without.", "r²SCAN+rVV10 can choose the wrong magnetic order, or give one to a crystal that really has none."], "values": {"is_altermagnet": false, "largest_spin_moment_within_a_sphere_μB": 0.98}, "structure": {"cell": {"a": 7.296, "b": 12.63, "c": 7.243, "beta": 109.69}, "sites": [["Na", "2a", 0, 0, 0], ["Na", "2d", 0, 0.5, 0.5], ["Na", "4g", 0, 0.339, 0], ["Pa", "4h", 0, 0.1673, 0.5], ["Se", "4i", 0.2297, 0, 0.7371], ["Se", "8j", 0.246, 0.1748, 0.264]], "relaxed_in": "r²SCAN+rVV10", "starting_structure": "a calculated one from the Open Quantum Materials Database"}, "ground_state": {"method": "r²SCAN+rVV10", "program": "dft", "energy_above_hull_meV_per_atom": 0, "magnetic_order": "antiferromagnetic"}, "notes_on_the_results": {"notes": ["In the calculated order, spins are opposed in all of the Pa–Pa pairs at 4.20 Å and in all at 4.23 Å. The real crystal's pattern can be another.", "It isn't an altermagnet, since an inversion takes one spin's atoms to the other's, which makes the two spins' bands the same at every k-point. None of the orders that were searched is one."]}}